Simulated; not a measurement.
{"formula": "KLaTeS", "space_group": "R3m", "property": "band gap", "method": {"name": "HSE06, without phonons or spin–orbit coupling, but for the values that name the coupling", "program": "dft", "known_error": "In our tests on 150 semiconductors to which it gave 1 to 4 eV, HSE06 missed the measured gap by 0.3 eV on average, and was up to about 1 eV too narrow in ionic ones."}, "notes": ["The change that spin–orbit coupling makes to the gap is from HSE06 made self-consistent with it.", "In our tests on 16 gaps under 4 eV, HSE06 with the coupling was 0.2 eV narrower than measured on average, and it can be 1 eV narrower in an ionic crystal.", "Coordinates of k are in the reciprocal axes of the conventional cell."], "structure": {"cell": {"a": 4.459, "c": 23.127}, "sites": [["K", "3a", 0, 0, 0], ["La", "3a", 0, 0, 0.4846], ["Te", "3a", 0, 0, 0.2344], ["S", "3a", 0, 0, 0.7572]], "relaxed_in": "r²SCAN+rVV10", "starting_structure": "a calculated one from the Alexandria database"}, "values": {"band_gap_eV": 2.34, "gap_type": "indirect", "valence_top_at": "Γ", "conduction_bottom_at": "zone-boundary point k = (0, 0.5, 1)", "least_direct_gap_eV": 2.89, "least_direct_gap_at": "zone-boundary point k = (0, 0.5, 1)", "band_gap_with_spin_orbit_eV": 2.09, "least_direct_gap_with_spin_orbit_eV": 2.79}, "ground_state": {"method": "r²SCAN+rVV10", "program": "dft", "energy_above_hull_meV_per_atom": 27, "band_gap_eV": 1.97, "band_gap_with_spin_orbit_eV": 1.76, "magnetic_order": "none"}, "run_times": {"this_property": ["HSE06 single point with band energies (4 atoms, 75 k-points, bands at 3 k-points): 11 s on 16 vCPUs (Intel Xeon).", "HSE06 single point (4 atoms, 32 k-points): 9 s on 16 vCPUs (Intel Xeon).", "HSE06+SOC single point (4 atoms, 32 k-points): 21 s on 16 vCPUs (Intel Xeon).", "Together these used 11 vCPU-minutes."]}}